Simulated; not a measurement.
{"series": "on bare cubic TaN(100), distorted: M(C₅H₅)₂ dissociates at its bond to Cp", "what_changes": "the central atom M", "about": "These values are gathered from the members' own records, and the series may have further members that aren't given here. A pair of members is compared in the methods that have both. The methods disagree on it if two put it in opposite orders, each by more than any stated margin, and it's otherwise too close to tell if one is within that margin. Signs are counted likewise. A percentage is null where the mean size is within the margin. Agreement between methods doesn't show that they're right.", "quantities": [{"quantity": "the adsorption energy, in eV", "methods_and_checks": ["Plane-wave PAW DFT on slabs in the DFT code, with no zero-point terms. A learned potential proposed the structures, r²SCAN+rVV10 converged them, and any other method is a single point on those. This sort of step missed our check against measurements. Against 10 barriers from the gas to the dissociation of H₂, CH₄ and NH₃ on elemental metals, derived from experiments, r²SCAN+rVV10 was off by 0.34 eV on average (55% of their mean size), and too low in 9. Of 24 differences over 0.3 eV between those cases, r²SCAN+rVV10 had the right sign in 24, and was off by 0.26 eV (35%) on average. Most of the references are for a rigid face, where ours relaxes. That of H₂ on Ru is on the way in from the gas, where ours is a later saddle. No precursor was checked. RPBE has no dispersion term, so can put a state that dispersion binds, as it does a large adsorbed molecule, far too high. The methods' agreement is therefore also counted without it."], "members": [{"member": "Mg", "note": "Its own record lists a doubt.", "r²SCAN+rVV10": -2.2, "rev-vdW-DF2": -1.76, "RPBE": 0.59}, {"member": "Ru", "note": "Its own record lists a doubt. A deeper minimum, in which a bond had already parted, isn't counted.", "r²SCAN+rVV10": -0.88, "rev-vdW-DF2": -0.68, "RPBE": 0.41}], "agreement": {"margin": 0.03, "all methods but RPBE": {"on_each_member's_sign": {"agree": 2, "disagree": 0}, "on_each_pair's_order": {"agree": 1, "disagree": 0}}, "all methods": {"on_each_member's_sign": {"agree": 0, "disagree": 2}, "on_each_pair's_order": {"agree": 0, "disagree": 1}}, "rev-vdW-DF2 against r²SCAN+rVV10": {"on_each_member's_sign": {"agree": 2, "disagree": 0}, "on_each_pair's_order": {"agree": 1, "disagree": 0}, "mean_difference": 0.32, "mean_absolute_difference_as_percent_of_the_mean_size": 20.8, "mean_absolute_difference_in_changes_between_members_as_percent_of_their_mean_size": 18.2}, "RPBE against r²SCAN+rVV10": {"on_each_member's_sign": {"agree": 0, "disagree": 2}, "on_each_pair's_order": {"agree": 0, "disagree": 1}, "mean_difference": 2.04, "mean_absolute_difference_as_percent_of_the_mean_size": 132.5, "mean_absolute_difference_in_changes_between_members_as_percent_of_their_mean_size": 113.6}}}, {"quantity": "the reaction energy, in eV", "methods_and_checks": ["Plane-wave PAW DFT on slabs in the DFT code, with no zero-point terms. A learned potential proposed the structures, r²SCAN+rVV10 converged them, and any other method is a single point on those. This sort of step missed our check against measurements. Against 10 barriers from the gas to the dissociation of H₂, CH₄ and NH₃ on elemental metals, derived from experiments, r²SCAN+rVV10 was off by 0.34 eV on average (55% of their mean size), and too low in 9. Of 24 differences over 0.3 eV between those cases, r²SCAN+rVV10 had the right sign in 24, and was off by 0.26 eV (35%) on average. Most of the references are for a rigid face, where ours relaxes. That of H₂ on Ru is on the way in from the gas, where ours is a later saddle. No precursor was checked. RPBE has no dispersion term, so can put a state that dispersion binds, as it does a large adsorbed molecule, far too high. The methods' agreement is therefore also counted without it."], "members": [{"member": "Mg", "note": "Its own record lists a doubt.", "r²SCAN+rVV10": -1.93, "rev-vdW-DF2": -1.68, "RPBE": 0.58}, {"member": "Ru", "note": "Its own record lists a doubt. A deeper minimum, in which a bond had already parted, isn't counted.", "r²SCAN+rVV10": -2.99, "rev-vdW-DF2": -2.68, "RPBE": -0.71}], "agreement": {"margin": 0.03, "all methods but RPBE": {"on_each_member's_sign": {"agree": 2, "disagree": 0}, "on_each_pair's_order": {"agree": 1, "disagree": 0}}, "all methods": {"on_each_member's_sign": {"agree": 1, "disagree": 1}, "on_each_pair's_order": {"agree": 1, "disagree": 0}}, "rev-vdW-DF2 against r²SCAN+rVV10": {"on_each_member's_sign": {"agree": 2, "disagree": 0}, "on_each_pair's_order": {"agree": 1, "disagree": 0}, "mean_difference": 0.28, "mean_absolute_difference_as_percent_of_the_mean_size": 11.4, "mean_absolute_difference_in_changes_between_members_as_percent_of_their_mean_size": 5.7}, "RPBE against r²SCAN+rVV10": {"on_each_member's_sign": {"agree": 1, "disagree": 1}, "on_each_pair's_order": {"agree": 1, "disagree": 0}, "mean_difference": 2.4, "mean_absolute_difference_as_percent_of_the_mean_size": 97.4, "mean_absolute_difference_in_changes_between_members_as_percent_of_their_mean_size": 21.7}}}]}